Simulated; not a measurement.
{"material": "amorphous SiO₂/largely crystalline HfO₂ with an oxide layer of 50% Ce and 50% Sr", "family": "dipole layers between amorphous silica and largely crystalline hafnia", "design": {"dopant": "Sr", "codopant": "Ce", "share": 50}, "added_cations_1e14_per_cm2": {"Ce": 3.63, "Sr": 3.63}, "method": "Learned potentials made this structure. NEP89 quenched the two films, and PET-MAD relaxed them, and then, with every mass set to 25 u, melted the middle of the stack at 5000 K, held it at 3200 K for 4.5 ps, cooled it to 1400 K in 9 ps and then to 100 K, and relaxed it. r²SCAN at 500 eV (PAW, Γ point, dipole correction) then relaxed it for up to 12 steps, towards 0.12 eV/Å. Atoms tagged 0 stayed where the potentials put them, and those tagged 2 moved as one body. The undoped stacks' and crystalline oxides' values were calculated beforehand in the DFT code, with the same PAW files. A threshold shift is the vacuum step of a blank, which is the same stack with a layer of HfO₂, less this stack's.", "check_against_measurements": "This method missed its check: for six elements, differences between mean shifts were 0.32 V off, where 0.25 was allowed and predicting no change gives 0.44. That supports a large change's direction, and not its size. The other quantities are unchecked. No measured shift was compared for Ce. Measured with Sr alone, in other stacks: the most negative of five caps of unknown dose (Kirsch et al., Applied Physics Letters, 2008), whose shifts were 0.25 to 0.6 V in size (Sivasubramani et al., VLSI Symposium 2007).", "limits": "There is no silicon channel, gate metal or fixed charge, and the layer was put at the interface by hand. The potentials have no explicit long-range electrostatics. PET-MAD's energies favour large dipoles more than r²SCAN's do, so it probably exaggerates differences between layers. The slab's free faces can set its gap. The melt's height is fixed by an assumed volume for each oxide, which the added thickness mostly repeats.", "note": "This is one small glass. Its step scatters from glass to glass by 0.6 to 1.2 V, depending on the layer, so only the mean of many is a prediction. A state's shares are as the DFT code divides it among the atoms, and another division would give other shares.", "zero_of_the_shifts": "The blank only adds HfO₂ to HfO₂, which should shift nothing, yet its vacuum step lies 0.26 ± 0.05 V from that of the stack with no layer, for an unknown cause. So the zero of these shifts is unsure by about that much, and those from the blank were mostly more negative than the measured ones.", "threshold_shift_of_all_cells_V": {"mean": -0.709, "standard_error": 0.071, "cells": 123, "mean_from_the_stack_with_no_layer": -0.44}, "r2SCAN": {"vacuum_step_hafnia_less_silica_eV": -0.383, "slab_gap_eV": 1.42, "highest_filled_state_shares": {"O": 0.94, "Si": 0.0, "Hf": 0.04, "Ce": 0.02, "Sr": 0.0}, "lowest_empty_state_shares": {"O": 0.04, "Si": 0.0, "Hf": 0.0, "Ce": 0.96, "Sr": 0.0}, "threshold_shift_V": -2.003, "largest_force_left_eV_per_angstrom": 0.116, "dopants": {"Ce": {"effective_coordination_number": 4.35, "oxygen_bond_angstrom": 2.184, "share_of_its_oxygens_on_Si": 0.5, "share_of_its_oxygens_on_Hf": 0.44}, "Sr": {"effective_coordination_number": 5.11, "oxygen_bond_angstrom": 2.547, "share_of_its_oxygens_on_Si": 0.65, "share_of_its_oxygens_on_Hf": 0.5}}, "Si_O_Si_bridges": 39, "oxygens_on_one_Si": 18, "O_O_bonds": 0}, "structure_from_the_learned_potentials": {"cell_angstrom": [10.5, 10.5, 29.0], "elements": "O Si Si Si O O O Si O O O Si Si O Si O Si Si Si O Si O O Si O O O Si Si O O O O O Si O O Si O O Si O O O O Si O O Si O O O O Si O Si O O O Si Si O O Si O O O O O O O O Hf O O Hf O O O O Hf O O Hf Hf O Hf O O O Hf O Hf O O O O O Hf O Hf O O O Hf O O Hf O O Hf Hf O O Hf O O O O Hf Hf O O O O Hf O Hf O O Hf O O O Hf O O O Hf O Hf O O Hf Ce Sr O Sr O Ce O O O O O O O Ce Sr O O Sr Ce O", "tags": "11100011111001000110111001011001110001011000001100101011000001110010000121212211121221122211111221212111221211112122221122111122221211222222112111111111111111111111", "positions_angstrom": [[8.424, 8.0, 12.483], [3.469, 4.315, 11.257], [6.415, 7.308, 9.051], [1.159, 3.825, 5.826], [6.919, 7.622, 5.842], [6.469, 1.469, 6.063], [10.097, 3.934, 9.636], [9.532, 2.665, 10.575], [6.782, 6.354, 13.536], [6.456, 7.003, 18.509], [5.444, 8.394, 9.774], [8.874, 3.632, 6.152], [10.361, 4.846, 8.327], [2.242, 8.194, 12.116], [3.841, 4.795, 5.63], [1.033, 4.197, 7.413], [7.846, 0.888, 6.741], [7.402, 0.727, 9.885], [4.729, 9.853, 9.74], [4.77, 3.497, 5.231], [5.616, 2.662, 14.4], [10.184, 1.248, 10.018], [2.307, 0.438, 12.815], [8.081, 8.376, 6.726], [1.217, 0.791, 8.063], [1.735, 2.439, 14.484], [1.856, 8.238, 7.244], [1.72, 6.622, 12.037], [0.538, 0.074, 9.316], [8.982, 2.022, 6.445], [10.392, 9.069, 8.696], [4.276, 1.818, 13.965], [7.238, 6.46, 10.125], [1.999, 6.539, 18.255], [2.26, 1.358, 6.96], [3.602, 4.779, 7.229], [3.718, 9.927, 8.453], [7.448, 6.433, 15.019], [2.317, 4.683, 5.038], [7.907, 2.242, 10.359], [2.75, 1.959, 13.34], [7.567, 8.204, 8.285], [1.594, 2.268, 5.811], [10.159, 4.002, 5.2], [4.715, 6.122, 5.308], [6.066, 3.047, 6.114], [2.472, 5.593, 10.966], [5.763, 0.595, 9.845], [0.318, 7.854, 7.719], [0.245, 6.421, 8.493], [1.436, 9.963, 10.488], [8.157, 9.908, 6.184], [2.044, 5.951, 13.472], [4.162, 3.597, 8.172], [6.139, 6.852, 15.894], [1.792, 6.402, 16.575], [7.372, 3.883, 5.59], [3.384, 2.216, 7.772], [7.768, 0.681, 8.326], [3.17, 9.232, 7.077], [5.41, 7.195, 6.318], [4.03, 3.872, 9.757], [6.549, 9.664, 15.427], [2.468, 9.745, 11.732], [5.585, 6.609, 7.833], [2.811, 0.039, 6.184], [3.968, 9.923, 11.155], [9.612, 7.793, 6.598], [8.996, 4.578, 7.474], [4.389, 8.449, 6.386], [5.712, 3.369, 7.686], [0.171, 6.688, 11.579], [4.041, 10.423, 23.534], [1.62, 3.498, 18.082], [5.513, 10.424, 22.149], [2.344, 8.561, 18.431], [2.748, 8.681, 23.906], [8.033, 6.922, 21.954], [9.064, 2.342, 15.514], [6.372, 2.045, 15.8], [9.694, 8.427, 16.646], [8.036, 3.423, 21.956], [9.484, 10.24, 15.852], [4.041, 3.424, 23.536], [6.625, 5.176, 22.44], [6.682, 8.66, 20.407], [0.275, 10.44, 19.874], [5.508, 6.925, 22.146], [10.442, 1.673, 23.957], [10.441, 8.675, 23.959], [4.748, 0.261, 19.95], [6.591, 5.204, 20.382], [7.81, 3.718, 19.729], [6.6, 1.478, 20.33], [1.264, 4.894, 20.292], [2.787, 10.424, 21.948], [5.189, 8.672, 23.962], [1.246, 7.95, 16.356], [9.293, 3.423, 23.537], [7.746, 0.027, 13.236], [1.374, 5.178, 22.435], [1.309, 1.646, 20.361], [1.386, 8.774, 20.269], [9.062, 5.307, 19.897], [1.378, 1.676, 22.433], [0.257, 6.927, 22.144], [9.735, 7.002, 18.209], [6.628, 1.674, 22.442], [5.921, 10.317, 18.404], [6.616, 3.627, 18.135], [6.009, 8.583, 17.086], [8.251, 7.243, 19.654], [5.513, 3.425, 22.15], [3.982, 4.759, 19.399], [1.377, 8.676, 22.432], [0.262, 10.425, 22.143], [10.439, 5.175, 23.959], [5.186, 5.175, 23.962], [9.257, 9.009, 20.1], [2.517, 3.309, 19.828], [9.291, 6.924, 23.536], [8.039, 10.418, 21.956], [3.814, 1.789, 19.216], [3.195, 5.849, 16.017], [9.216, 1.056, 19.148], [7.728, 10.313, 19.539], [2.785, 3.426, 21.952], [9.296, 10.422, 23.536], [7.999, 5.176, 23.91], [8.002, 1.676, 23.911], [7.842, 3.507, 16.533], [2.745, 5.18, 23.906], [4.056, 8.38, 17.316], [5.143, 4.112, 14.99], [6.626, 8.674, 22.44], [2.781, 6.933, 21.95], [0.26, 3.426, 22.144], [2.749, 1.677, 23.905], [4.038, 6.926, 23.535], [5.189, 1.674, 23.962], [0.204, 5.12, 18.561], [1.057, 10.094, 18.036], [7.999, 8.673, 23.912], [7.903, 0.678, 15.03], [9.092, 7.917, 10.698], [0.561, 1.65, 16.658], [8.038, 8.946, 17.877], [4.286, 3.634, 17.214], [4.659, 8.083, 13.533], [4.777, 6.616, 19.786], [8.154, 5.012, 15.341], [6.795, 2.64, 13.363], [9.208, 3.674, 18.033], [0.565, 5.365, 16.411], [4.688, 4.841, 12.173], [8.011, 9.918, 10.598], [2.781, 3.015, 12.032], [6.508, 8.889, 13.135], [7.104, 4.408, 11.834], [3.895, 8.958, 19.755], [8.629, 7.522, 15.282], [0.154, 4.263, 14.023], [4.36, 6.084, 14.158], [9.642, 3.225, 12.044]]}, "structure_after_r2SCAN": {"cell_angstrom": [10.5, 10.5, 29.0], "elements": "O Si Si Si O O O Si O O O Si Si O Si O Si Si Si O Si O O Si O O O Si Si O O O O O Si O O Si O O Si O O O O Si O O Si O O O O Si O Si O O O Si Si O O Si O O O O O O O O Hf O O Hf O O O O Hf O O Hf Hf O Hf O O O Hf O Hf O O O O O Hf O Hf O O O Hf O O Hf O O Hf Hf O O Hf O O O O Hf Hf O O O O Hf O Hf O O Hf O O O Hf O O O Hf O Hf O O Hf Ce Sr O Sr O Ce O O O O O O O Ce Sr O O Sr Ce O", "tags": "11100011111001000110111001011001110001011000001100101011000001110010000121212211121221122211111221212111221211112122221122111122221211222222112111111111111111111111", "positions_angstrom": [[8.071, 7.946, 12.395], [3.286, 4.199, 11.226], [6.416, 7.294, 9.035], [1.159, 3.825, 5.826], [6.919, 7.622, 5.842], [6.469, 1.469, 6.063], [10.094, 3.937, 9.632], [9.492, 2.679, 10.552], [6.495, 6.219, 13.479], [5.973, 6.829, 18.4], [5.464, 8.375, 9.787], [8.874, 3.632, 6.152], [10.361, 4.846, 8.327], [2.056, 8.069, 11.946], [3.841, 4.795, 5.63], [1.033, 4.197, 7.413], [7.846, 0.888, 6.741], [7.405, 0.725, 9.885], [4.712, 9.817, 9.758], [4.77, 3.497, 5.231], [5.374, 2.572, 14.328], [10.185, 1.278, 10.012], [2.163, 0.275, 12.792], [8.081, 8.376, 6.726], [1.217, 0.791, 8.063], [1.532, 2.32, 14.388], [1.856, 8.238, 7.244], [1.521, 6.502, 11.968], [0.502, 0.085, 9.298], [8.982, 2.022, 6.445], [10.392, 9.069, 8.696], [4.072, 1.712, 13.846], [7.203, 6.402, 10.085], [1.638, 6.358, 18.222], [2.26, 1.358, 6.96], [3.602, 4.779, 7.229], [3.718, 9.927, 8.453], [7.136, 6.316, 14.969], [2.317, 4.683, 5.038], [7.868, 2.257, 10.318], [2.544, 1.83, 13.247], [7.567, 8.204, 8.285], [1.594, 2.268, 5.811], [10.159, 4.002, 5.2], [4.715, 6.122, 5.308], [6.066, 3.047, 6.114], [2.261, 5.45, 10.91], [5.768, 0.536, 9.903], [0.318, 7.854, 7.719], [0.245, 6.421, 8.493], [1.458, 9.983, 10.411], [8.157, 9.908, 6.184], [1.83, 5.855, 13.415], [4.162, 3.597, 8.172], [5.794, 6.756, 15.787], [1.429, 6.199, 16.551], [7.372, 3.883, 5.59], [3.384, 2.216, 7.772], [7.768, 0.681, 8.326], [3.17, 9.232, 7.077], [5.41, 7.195, 6.318], [3.987, 3.845, 9.757], [6.211, 9.531, 15.341], [2.386, 9.624, 11.68], [5.585, 6.609, 7.833], [2.811, 0.039, 6.184], [3.928, 9.793, 11.175], [9.612, 7.793, 6.598], [8.996, 4.578, 7.474], [4.389, 8.449, 6.386], [5.712, 3.369, 7.686], [-0.044, 6.575, 11.584], [3.561, 10.188, 23.45], [1.195, 3.276, 17.988], [5.033, 10.189, 22.065], [1.892, 8.382, 18.322], [2.268, 8.446, 23.822], [7.554, 6.688, 21.87], [8.754, 2.197, 15.439], [6.083, 1.852, 15.697], [9.317, 8.304, 16.638], [7.557, 3.188, 21.872], [9.141, 10.075, 15.723], [3.561, 3.189, 23.452], [6.145, 4.942, 22.356], [6.204, 8.416, 20.32], [-0.216, 10.216, 19.805], [5.028, 6.69, 22.062], [9.962, 1.438, 23.873], [9.962, 8.44, 23.875], [4.265, 0.018, 19.896], [6.143, 5.0, 20.278], [7.394, 3.494, 19.649], [6.073, 1.224, 20.265], [0.809, 4.661, 20.203], [2.308, 10.19, 21.864], [4.709, 8.438, 23.878], [0.868, 7.735, 16.303], [8.813, 3.188, 23.453], [7.268, -0.05, 13.117], [0.895, 4.943, 22.351], [0.834, 1.413, 20.269], [0.94, 8.587, 20.165], [8.613, 5.104, 19.825], [0.898, 1.441, 22.349], [-0.223, 6.692, 22.06], [9.293, 6.807, 18.142], [6.148, 1.439, 22.358], [5.454, 10.11, 18.343], [6.229, 3.382, 18.046], [5.573, 8.46, 17.01], [7.782, 7.016, 19.59], [5.033, 3.19, 22.065], [3.541, 4.499, 19.326], [0.897, 8.441, 22.348], [-0.218, 10.191, 22.059], [9.96, 4.94, 23.875], [4.706, 4.94, 23.878], [8.778, 8.781, 20.028], [2.046, 3.067, 19.746], [8.811, 6.69, 23.452], [7.559, 10.183, 21.872], [3.327, 1.52, 19.12], [2.822, 5.611, 16.002], [8.707, 0.883, 19.168], [7.248, 10.099, 19.489], [2.306, 3.191, 21.868], [8.816, 10.187, 23.451], [7.52, 4.942, 23.826], [7.522, 1.441, 23.827], [7.496, 3.335, 16.459], [2.266, 4.945, 23.822], [3.603, 8.306, 17.166], [4.883, 3.966, 15.017], [6.147, 8.44, 22.355], [2.302, 6.699, 21.866], [-0.219, 3.192, 22.06], [2.27, 1.442, 23.821], [3.558, 6.691, 23.45], [4.71, 1.439, 23.878], [-0.238, 4.924, 18.496], [0.471, 9.826, 17.919], [7.52, 8.439, 23.828], [7.588, 0.535, 14.92], [8.971, 7.923, 10.729], [0.252, 1.43, 16.526], [7.602, 8.799, 17.775], [3.887, 3.367, 17.159], [4.274, 7.931, 13.535], [4.321, 6.391, 19.712], [7.804, 4.906, 15.371], [6.566, 2.646, 13.31], [8.812, 3.468, 17.988], [0.198, 5.174, 16.373], [4.444, 4.723, 12.208], [8.145, 9.973, 10.559], [2.587, 2.859, 11.915], [6.112, 8.74, 13.138], [6.899, 4.376, 11.759], [3.459, 8.679, 19.662], [8.311, 7.403, 15.213], [-0.078, 4.159, 14.034], [4.064, 5.92, 14.184], [9.544, 3.215, 12.029]]}, "run_times": ["melt and quench of 2 cells with the learned potential PET-MAD, 64 runs (164 atoms): 2,319 to 6,924 s each on 4 vCPUs (AMD EPYC, Intel Xeon).", "r²SCAN relaxation, 128 runs (164 atoms): 512 to 8,379 s each on 16 vCPUs (AMD EPYC, Intel Xeon).", "HSE06 single point, 4 runs (164 atoms): 915 to 1,430 s each on 16 vCPUs (Intel Xeon)."]}